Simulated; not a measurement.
{"formula": "Ba3CeNp2O9", "space_group": "P-3m1", "property": "Bader charges", "method": {"name": "r²SCAN+U (U = 1 eV on Ce and 1 eV on Np), with Bader's analysis of the density", "program": "our DFT code", "known_error": "In our tests on over 100 crystals, our DFT code's and VASP's mean charges of an element differed by 0.01 e in the median, and by about 0.3 e at most, in perchlorates, where our DFT code's match a calculation with all the electrons."}, "notes": ["A Bader charge is not an oxidation state: in a salt it's usually smaller, and in an alloy it also counts how the atoms share the space.", "Our own script averages the atoms' charges, and gives any maximum of the density on a bond between two like atoms of a non-metal or metalloid to those atoms.", "The values leave out spin–orbit coupling.", "The remaining notes are on the crystal's structure and ground state.", "The ground state's moments on neptunium are the spins alone, without the orbital moments that spin–orbit coupling brings. The real moments on neptunium, and their order, may be quite different, or they may vanish.", "In our tests on UO₂, CeO₂ and CeF₃, the gap in r²SCAN+U was about 1 to 3 eV too narrow (against the measured gaps in Chen and Kaltsoyannis, J. Phys. Chem. C 126, 11426, 2022; Lukens et al., Chemical Science, 2023; and Itoh et al., Journal of Luminescence, 2009).", "With spin–orbit coupling a gap in r²SCAN+U is usually too narrow, so it needn't be nearer the real one than the gap without.", "r²SCAN+U can choose the wrong magnetic order, or give one to a crystal that really has none."], "structure": {"cell": {"a": 6.284, "c": 7.695}, "sites": [["Ba", "1a", 0, 0, 0], ["Ba", "2d", "1/3", "2/3", 0.3359], ["Ce", "1b", 0, 0, 0.5], ["Np", "2d", "1/3", "2/3", 0.8341], ["O", "3e", 0.5, 0, 0], ["O", "6i", 0.1673, 0.8327, 0.6669]], "relaxed_in": "r²SCAN+U (U = 1 eV on Ce and 1 eV on Np)", "starting_structure": "a calculated one from the Alexandria database"}, "values": {"mean_charges_e": {"Ba": 1.6, "Ce": 2.34, "Np": 2.46, "O": -1.34}, "mean_basin_volumes_Å3": {"Ba": 25.6, "Ce": 15.1, "Np": 15.8, "O": 15.5}}, "ground_state": {"method": "r²SCAN+U", "program": "our DFT code", "energy_above_hull_meV_per_atom": 45, "magnetic_order": "antiferromagnetic"}, "run_times": {"this_property": ["Our DFT code, r²SCAN+U single point with Bader charges (15 atoms, 144 k-points, spin-polarised): 2.7 min on 4 vCPUs (Intel Xeon)."]}}